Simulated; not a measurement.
{"formula": "Hf2ZrAg", "space_group": "P4/mmm", "property": "Bader charges", "method": {"name": "r²SCAN, with Bader's analysis of the density", "program": "our DFT code", "known_error": "In our tests on over 100 crystals, our DFT code's and VASP's mean charges of an element differed by 0.01 e in the median, and by about 0.3 e at most, in perchlorates, where our DFT code's match a calculation with all the electrons."}, "notes": ["A Bader charge is not an oxidation state: in a salt it's usually smaller, and in an alloy it also counts how the atoms share the space.", "Our own script averages the atoms' charges, and gives any maximum of the density on a bond between two like atoms of a non-metal or metalloid to those atoms.", "Electrons between the atoms, as in an electride, count as an atom's unless the density has a maximum there.", "The values leave out spin–orbit coupling."], "structure": {"cell": {"a": 3.189, "c": 8.292}, "sites": [["Hf", "2g", 0, 0, 0.2623], ["Zr", "1c", 0.5, 0.5, 0], ["Ag", "1d", 0.5, 0.5, 0.5]], "relaxed_in": "r²SCAN", "starting_structure": "a calculated one from the Alexandria database"}, "values": {"mean_charges_e": {"Hf": 0.31, "Zr": 0.56, "Ag": -1.19}, "mean_basin_volumes_Å3": {"Hf": 21.1, "Zr": 18.9, "Ag": 23.1}}, "ground_state": {"method": "r²SCAN", "program": "our DFT code", "energy_above_hull_meV_per_atom": 70, "magnetic_order": "none"}, "run_times": {"this_property": ["Our DFT code, r²SCAN single point with Bader charges (4 atoms, 2,560 k-points): 30 s on 4 vCPUs (AMD EPYC)."]}}